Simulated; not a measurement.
{"series": "Ions by the loss of X from SiBrI2X, in the gas", "what_changes": "the ligand X", "about": "These values are gathered from the members' own records, and the series may have further members that aren't given here. A pair of members is compared in the methods that have both. The methods disagree on it if two put it in opposite orders, each by more than any stated margin, and it's otherwise too close to tell if one is within that margin. Signs are counted likewise. A percentage is null where the mean size is within the margin. Agreement between methods doesn't show that they're right.", "quantities": [{"quantity": "the threshold at 0 K of dissociative attachment, with the electron on what is lost, in eV", "methods_and_checks": ["A threshold is the least energy that an electron has to bring for the parts at rest, with no barrier or resonance calculated, and a negative one means that the step gives out energy. Single points in PySCF, in a triple-zeta basis with diffuse functions (quadruple zeta for CCSD(T)), on ωB97X-D3(BJ) structures, with a shared spin–orbit shift and, unless the value is vertical, zero-point energy. A member may never have been made. Each ion has the lowest form that any start reached. Other isomers weren't searched for, and may lie lower. Thresholds of attachment aren't checked against measurements."], "members": [{"member": "e⁻ + SiHBrI2 → SiBrI2 + H⁻ (X = H)", "ωB97M-V": 2.85, "PBE0-D3(BJ)": 2.8, "r²SCAN-D4": 2.69, "B2GP-PLYP-D3(BJ)": 2.96, "CCSD(T)": 2.89}, {"member": "e⁻ + SiFBrI2 → SiBrI2 + F⁻ (X = F)", "ωB97M-V": 2.93, "PBE0-D3(BJ)": 2.73, "r²SCAN-D4": 2.77, "B2GP-PLYP-D3(BJ)": 2.78, "CCSD(T)": 2.92}, {"member": "e⁻ + SiClBrI2 → SiBrI2 + Cl⁻ (X = Cl)", "ωB97M-V": 0.84, "PBE0-D3(BJ)": 0.72, "r²SCAN-D4": 0.64, "B2GP-PLYP-D3(BJ)": 0.77, "CCSD(T)": 0.81}], "agreement": {"margin": 0.05, "all methods": {"on_each_member's_sign": {"agree": 3, "disagree": 0}, "on_each_pair's_order": {"agree": 2, "disagree": 1}}, "PBE0-D3(BJ) against ωB97M-V": {"on_each_member's_sign": {"agree": 3, "disagree": 0}, "on_each_pair's_order": {"agree": 2, "disagree": 1}, "mean_difference": -0.123, "mean_absolute_difference_as_percent_of_the_mean_size": 5.6, "mean_absolute_difference_in_changes_between_members_as_percent_of_their_mean_size": 7.2}, "r²SCAN-D4 against ωB97M-V": {"on_each_member's_sign": {"agree": 3, "disagree": 0}, "on_each_pair's_order": {"agree": 3, "disagree": 0}, "mean_difference": -0.173, "mean_absolute_difference_as_percent_of_the_mean_size": 7.9, "mean_absolute_difference_in_changes_between_members_as_percent_of_their_mean_size": 1.9}, "B2GP-PLYP-D3(BJ) against ωB97M-V": {"on_each_member's_sign": {"agree": 3, "disagree": 0}, "on_each_pair's_order": {"agree": 2, "disagree": 1}, "mean_difference": -0.0367, "mean_absolute_difference_as_percent_of_the_mean_size": 5.0, "mean_absolute_difference_in_changes_between_members_as_percent_of_their_mean_size": 12.4}, "CCSD(T) against ωB97M-V": {"on_each_member's_sign": {"agree": 3, "disagree": 0}, "on_each_pair's_order": {"agree": 2, "disagree": 0, "too_close_to_tell": 1}, "mean_difference": 0.0, "mean_absolute_difference_as_percent_of_the_mean_size": 1.2, "mean_absolute_difference_in_changes_between_members_as_percent_of_their_mean_size": 3.3}}}, {"quantity": "the threshold at 0 K of dissociative ionisation, in eV", "methods_and_checks": ["A threshold is the least energy that an electron has to bring for the parts at rest, with no barrier or resonance calculated, and a negative one means that the step gives out energy. Single points in PySCF, in a triple-zeta basis with diffuse functions (quadruple zeta for CCSD(T)), on ωB97X-D3(BJ) structures, with a shared spin–orbit shift and, unless the value is vertical, zero-point energy. A member may never have been made. Each ion has the lowest form that any start reached. Other isomers weren't searched for, and may lie lower. The check that follows covers only the members that are marked as within it. On 16 measured thresholds of dissociative ionisation (of halomethanes, three hydrides and three carbonyls), ωB97M-V is off by a mean of 0.25 eV (2.1%), which passes the limit of 3% that was set beforehand, as do its trends."], "members": [{"member": "e⁻ + SiHBrI2 → SiBrI2⁺ + H + 2 e⁻ (X = H)", "ωB97M-V": 10.93, "PBE0-D3(BJ)": 10.79, "r²SCAN-D4": 10.8, "B2GP-PLYP-D3(BJ)": 10.76, "CCSD(T)": 10.92}, {"member": "e⁻ + SiFBrI2 → SiBrI2⁺ + F + 2 e⁻ (X = F)", "ωB97M-V": 13.57, "PBE0-D3(BJ)": 13.36, "r²SCAN-D4": 13.48, "B2GP-PLYP-D3(BJ)": 13.42, "CCSD(T)": 13.57}, {"member": "e⁻ + SiClBrI2 → SiBrI2⁺ + Cl + 2 e⁻ (X = Cl)", "ωB97M-V": 11.73, "PBE0-D3(BJ)": 11.65, "r²SCAN-D4": 11.64, "B2GP-PLYP-D3(BJ)": 11.56, "CCSD(T)": 11.65}], "agreement": {"margin": 0.05, "all methods": {"on_each_member's_sign": {"agree": 3, "disagree": 0}, "on_each_pair's_order": {"agree": 3, "disagree": 0}}, "PBE0-D3(BJ) against ωB97M-V": {"on_each_member's_sign": {"agree": 3, "disagree": 0}, "on_each_pair's_order": {"agree": 3, "disagree": 0}, "mean_difference": -0.143, "mean_absolute_difference_as_percent_of_the_mean_size": 1.2, "mean_absolute_difference_in_changes_between_members_as_percent_of_their_mean_size": 4.9}, "r²SCAN-D4 against ωB97M-V": {"on_each_member's_sign": {"agree": 3, "disagree": 0}, "on_each_pair's_order": {"agree": 3, "disagree": 0}, "mean_difference": -0.103, "mean_absolute_difference_as_percent_of_the_mean_size": 0.9, "mean_absolute_difference_in_changes_between_members_as_percent_of_their_mean_size": 1.5}, "B2GP-PLYP-D3(BJ) against ωB97M-V": {"on_each_member's_sign": {"agree": 3, "disagree": 0}, "on_each_pair's_order": {"agree": 3, "disagree": 0}, "mean_difference": -0.163, "mean_absolute_difference_as_percent_of_the_mean_size": 1.4, "mean_absolute_difference_in_changes_between_members_as_percent_of_their_mean_size": 0.8}, "CCSD(T) against ωB97M-V": {"on_each_member's_sign": {"agree": 3, "disagree": 0}, "on_each_pair's_order": {"agree": 3, "disagree": 0}, "mean_difference": -0.03, "mean_absolute_difference_as_percent_of_the_mean_size": 0.2, "mean_absolute_difference_in_changes_between_members_as_percent_of_their_mean_size": 3.0}}}, {"quantity": "the threshold at 0 K of dissociative attachment, with the electron on what remains, in eV", "methods_and_checks": ["A threshold is the least energy that an electron has to bring for the parts at rest, with no barrier or resonance calculated, and a negative one means that the step gives out energy. Single points in PySCF, in a triple-zeta basis with diffuse functions (quadruple zeta for CCSD(T)), on ωB97X-D3(BJ) structures, with a shared spin–orbit shift and, unless the value is vertical, zero-point energy. A member may never have been made. Each ion has the lowest form that any start reached. Other isomers weren't searched for, and may lie lower. Thresholds of attachment aren't checked against measurements."], "members": [{"member": "e⁻ + SiHBrI2 → SiBrI2⁻ + H (X = H)", "ωB97M-V": 0.31, "PBE0-D3(BJ)": 0.3, "r²SCAN-D4": 0.37, "B2GP-PLYP-D3(BJ)": 0.34, "CCSD(T)": 0.39}, {"member": "e⁻ + SiFBrI2 → SiBrI2⁻ + F (X = F)", "ωB97M-V": 2.95, "PBE0-D3(BJ)": 2.87, "r²SCAN-D4": 3.05, "B2GP-PLYP-D3(BJ)": 3.01, "CCSD(T)": 3.05}, {"member": "e⁻ + SiClBrI2 → SiBrI2⁻ + Cl (X = Cl)", "ωB97M-V": 1.11, "PBE0-D3(BJ)": 1.16, "r²SCAN-D4": 1.2, "B2GP-PLYP-D3(BJ)": 1.15, "CCSD(T)": 1.12}], "agreement": {"margin": 0.05, "all methods": {"on_each_member's_sign": {"agree": 3, "disagree": 0}, "on_each_pair's_order": {"agree": 3, "disagree": 0}}, "PBE0-D3(BJ) against ωB97M-V": {"on_each_member's_sign": {"agree": 3, "disagree": 0}, "on_each_pair's_order": {"agree": 3, "disagree": 0}, "mean_difference": -0.0133, "mean_absolute_difference_as_percent_of_the_mean_size": 3.2, "mean_absolute_difference_in_changes_between_members_as_percent_of_their_mean_size": 4.9}, "r²SCAN-D4 against ωB97M-V": {"on_each_member's_sign": {"agree": 3, "disagree": 0}, "on_each_pair's_order": {"agree": 3, "disagree": 0}, "mean_difference": 0.0833, "mean_absolute_difference_as_percent_of_the_mean_size": 5.7, "mean_absolute_difference_in_changes_between_members_as_percent_of_their_mean_size": 1.5}, "B2GP-PLYP-D3(BJ) against ωB97M-V": {"on_each_member's_sign": {"agree": 3, "disagree": 0}, "on_each_pair's_order": {"agree": 3, "disagree": 0}, "mean_difference": 0.0433, "mean_absolute_difference_as_percent_of_the_mean_size": 3.0, "mean_absolute_difference_in_changes_between_members_as_percent_of_their_mean_size": 1.1}, "CCSD(T) against ωB97M-V": {"on_each_member's_sign": {"agree": 3, "disagree": 0}, "on_each_pair's_order": {"agree": 3, "disagree": 0}, "mean_difference": 0.0633, "mean_absolute_difference_as_percent_of_the_mean_size": 4.3, "mean_absolute_difference_in_changes_between_members_as_percent_of_their_mean_size": 3.4}}}]}